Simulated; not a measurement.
{"formula": "LaCuAl3", "space_group": "I4mm", "property": "relaxed structure and formation energy", "method": {"name": "r²SCAN", "program": "dft", "known_error": "On alloys and other crystals with few anions or none in our tests, it missed measured formation enthalpies by 0.05 eV per atom and volumes by 1.5% on average."}, "notes": ["A learned potential took the relaxation's first steps, and DFT finished it. No distortion of lower symmetry was looked for, except any that an order of spins or orbitals brings, so the crystal may be unstable against one.", "The hull is built from a list of measured and predicted phases of these elements, in the same method. Most of those were relaxed by a learned potential and then loosely by DFT, which in a few left the potential's cell as it was.", "In our tests the cohesive energies of 22 transition metals missed by 0.4 eV per atom on average, and a compound carries its elements' errors in proportion.", "The states at the Fermi level are averaged over about 0.1 eV.", "A label such as Al1 counts that element's sites, in the structure's order.", "The formation energy is relative to double hcp La, fcc Cu and fcc Al."], "structure": {"cell": {"a": 4.28, "c": 10.696}, "sites": [["La", "2a", 0, 0, 0], ["Cu", "2a", 0, 0, 0.3659], ["Al", "2a", 0, 0, 0.5937], ["Al", "4b", 0, 0.5, 0.2499]], "relaxed_in": "r²SCAN", "before_relaxation": {"source": "a calculated one from the Materials Project", "space_group": "I4mm", "cell": {"a": 4.28, "c": 10.668}, "sites": [["La", "2a", 0, 0, 0], ["Cu", "2a", 0, 0, 0.3664], ["Al", "2a", 0, 0, 0.5943], ["Al", "4b", 0, 0.5, 0.2506]]}}, "values": {"formation_energy_eV_per_atom": -0.514, "energy_above_hull_meV_per_atom": 0, "cohesive_energy_eV_per_atom": 4.23, "band_gap_eV": 0.0, "states_at_fermi_level_per_eV_per_atom": 0.27, "unenhanced_sommerfeld_coefficient_mJ_per_K2_per_mol_of_atoms": 0.64, "density_g_per_cm3": 4.8, "volume_Å3_per_atom": 19.6, "magnetic_order": "none", "dimensions_of_bonding": 3, "is_polar": true, "nearest_neighbours_Å": {"Cu–Al": 2.44, "La–Al": 3.19}, "neighbours": {"La": "12 Al (4 at 3.19, 4 at 3.42 and 4 at 3.43 Å) and 4 Cu at 3.35 Å", "Cu": "5 Al (1 at 2.44 and 4 at 2.47 Å) and 4 La at 3.35 Å", "Al1": "1 Cu at 2.44 Å, 4 Al at 2.72 Å and 4 La at 3.19 Å", "Al2": "2 Cu at 2.47 Å, 6 Al (2 at 2.72 and 4 at 3.03 Å) and 4 La (2 at 3.42 and 2 at 3.43 Å) [distorted cuboctahedron]"}, "lowest_mixture_of_other_formulas": [{"formula": "LaCu2Al3", "space_group": "P6/mmm", "share_of_atoms": 0.6, "formation_energy_eV_per_atom": -0.484, "structure_is_by_analogy": true}, {"formula": "LaAl3", "space_group": "P6_3/mmc", "share_of_atoms": 0.4, "formation_energy_eV_per_atom": -0.481, "structure_is_from": "the Materials Project"}], "energy_above_that_mixture_meV_per_atom": -31}, "notes_on_the_results": {"notes": ["Learned potentials relaxed some other structures of this formula and put them higher, and DFT didn't calculate them. The nearest is in space group I-4m2, and is estimated to lie about 85 meV per atom higher.", "The relaxed crystal is itself among the listed phases, one from the Materials Project, and the Materials Project or the COD lists a sample in its space group.", "No lower state came from starting with parallel spins."]}, "run_times": {"relaxation_and_ground_state": ["r²SCAN single point, 5 runs (5 atoms): from 4 s (400 k-points, light settings) to 25 s (400 k-points, spin-polarised, light settings) on 4 vCPUs, summing to 67 s.", "r²SCAN relaxation (5 atoms, 400 k-points, 7 steps): 41 s on 4 vCPUs (Intel Xeon).", "r²SCAN single point with band energies (5 atoms, 512 k-points, bands at 199 k-points): 10 s on 4 vCPUs (AMD EPYC).", "Together these used 7.9 vCPU-minutes."]}}